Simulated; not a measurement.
{"formula": "CsTiBr3", "space_group": "C2/m", "property": "magnetic ground state among collinear orders", "method": {"name": "r²SCAN+U+rVV10 (U = 1.4 eV on Ti)", "program": "dft", "known_error": "On oxides and halides with a U in our tests, it told rightly whether a magnet has a net moment or is an antiferromagnet in 158 of 184, missed measured ordered moments by 0.3 μB on average, and gave an order to 10 of 11 that really have none. Its competing phases and elements may have used one too. Put on one zero, their energies agreed within 0.13 meV per atom in nine of ten, but about one magnetic run in fifty ended in another state."}, "notes": ["The moments are spins alone, and a site's is that within a sphere whose radius is about 0.4 of its atom's shortest bond.", "A label such as Ti2 counts that element's sites, in the structure's order.", "The crystal's structure is within 0.1 Å of space group P6_3/mmc.", "In our tests on five chlorides and bromides, the gap in r²SCAN with a U was up to 1.5 eV too narrow.", "With a U, an order of the d orbitals can distort a crystal far more than it really does."], "caution": "Some of these results are doubtful; see the notes after them.", "structure": {"cell": {"a": 13.143, "b": 7.563, "c": 6.491, "beta": 90.43}, "sites": [["Cs", "4i", 0.3331, 0, 0.2499], ["Ti", "2a", 0, 0, 0], ["Ti", "2c", 0, 0, 0.5], ["Br", "4i", 0.165, 0, 0.7528], ["Br", "8j", 0.0818, 0.2482, 0.2539]], "relaxed_in": "r²SCAN+U+rVV10 (U = 1.4 eV on Ti)", "starting_structure": "a measured one from the Crystallography Open Database"}, "values": {"magnetic_order": "antiferromagnetic", "kind_of_order_is_decided_in_this_method": false, "net_moment_μB_per_formula_unit": 0.0, "site_moments_μB": {"Ti2": [1.57, -1.57], "Ti1": [1.67, -1.67]}, "list_of_orders": [{"order": "the ground state's order (spins opposed in none of the Ti1–Ti2 pairs at 3.25 Å, none of the Ti1–Ti1 pairs at 6.49 Å, all of the Ti2–Ti2 pairs at 7.56 Å and half at 7.58 Å)", "energy_meV_per_magnetic_atom": -0.4}, {"order": "spins opposed in none of the Ti1–Ti2 pairs at 3.25 Å, none of the Ti1–Ti1 pairs at 6.49 Å, none of the Ti2–Ti2 pairs at 7.56 Å and all at 7.58 Å", "energy_meV_per_magnetic_atom": -0.4}, {"order": "parallel spins", "energy_meV_per_magnetic_atom": 0}, {"order": "spins opposed in all of the Ti1–Ti2 pairs at 3.25 Å, none of the Ti1–Ti1 pairs at 6.49 Å, all of the Ti2–Ti2 pairs at 7.56 Å and half at 7.58 Å", "energy_meV_per_magnetic_atom": 20}]}, "ground_state": {"method": "r²SCAN+U+rVV10", "program": "dft", "energy_above_hull_meV_per_atom": 0}, "notes_on_the_results": {"notes": ["By their coarse meshes of k-points, the list's energies can be several meV off.", "The crystal's relaxation began in space group P6_3/mmc with 10 atoms in the primitive cell, and didn't keep that symmetry.", "The magnetic order is undecided, since the lowest states are too close to rank with confidence. One of them has a net moment of 2.0 μB per formula unit, and the values are for another. Spins are parallel out to 6.49 Å, and opposed in all of the Ti1–Ti1 pairs at 7.56 Å and in all of the Ti2–Ti2 pairs at 7.56 Å. The spins form alternating (110) layers, 6.6 Å apart. In the usual hexagonal axes of the undistorted crystal, they are (100) layers.", "This is the lowest state found from 11 collinear starts. The list's distances and energies, per Ti, are from rougher runs with fewer k-points, on the structure relaxed from parallel spins. With the full k-points, and relaxed only where that promised a gain, this state lies 0.4 meV per Ti below parallel spins. Relaxing this order promised next to no gain, so its structure is the one to which the parallel start relaxed. The gap depends on the order: in r²SCAN+U+rVV10 and on the same k-points, another state, with a net moment of 2.0 μB per formula unit, has a gap that is 0.12 eV narrower. The list leaves out further states, from +6.1 up.", "The electrons with a U may settle in several states, and this is the lowest that a search found in this cell. The orbitals with a U have less symmetry than the starting structure, and the atoms were free to follow. A run that starts from free atoms' orbitals, with high parallel spins, ends instead in a metal. That lies 55 meV per atom above the lowest state that a search of the orbitals finds, with both on a starting guess that a learned potential had relaxed and DFT hadn't."]}}